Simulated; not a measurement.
{"formula": "C10H10AgF6N4PS", "space_group": "P2_12_12", "property": "refractive index and optical absorption", "method": {"name": "r²SCAN+rVV10 by independent particles, moved to HSE06's gap, without excitons, local fields, phonons or spin–orbit coupling", "program": "dft", "known_error": "In our tests on 54 crystals with direct gaps over 1.2 eV, it missed the refractive index measured below the gap by 3% on average, while Abbe numbers were about a quarter too high, and absorption near the edge was often only half the measured."}, "notes": ["Local fields would lower the index and the absorption most for light polarised perpendicular to its layers. In our tests on four layered semiconductors, that index less the one within the layers was 0.2 to 0.6 too high, so a large birefringence may be half the real one, and a small one many times too small or of the wrong sign.", "Coordinates of k are in the reciprocal axes of the conventional cell.", "The remaining notes are on the crystal's structure and ground state.", "r²SCAN+rVV10 puts Cu's and Ag's filled d levels too high, so such a compound's gap is typically 0.6 to 1.1 eV too narrow, and can close."], "values": {"refractive_index_at_long_wavelengths": 1.72, "electronic_permittivity": 2.95, "refractive_index_at_589_nm": 1.75, "refractive_index_at_589_nm_by_polarisation": {"along a": 1.73, "along b": 1.72, "along c": 1.81}, "birefringence_at_long_wavelengths": 0.078, "birefringence_at_589_nm": 0.081, "abbe_number": 26, "onset_of_direct_absorption_at_1_per_μm_eV": 4.05, "onset_above_band_gap_eV": 0.03, "onset_of_direct_absorption_at_10_per_μm_eV": 4.31, "direct_absorption_at_589_nm_per_μm": 0, "efficiency_of_an_ideal_solar_cell_0.5_μm_thick_by_direct_absorption_percent": 0.0}, "structure": {"cell": {"a": 7.817, "b": 8.846, "c": 9.827}, "sites": [["Ag", "2a", 0, 0, 0.0075], ["C", "4c", 0.0527, 0.2342, 0.2581], ["C", "4c", 0.1363, 0.3464, 0.3293], ["C", "4c", 0.1619, 0.0685, 0.675], ["C", "4c", 0.1827, 0.3097, 0.0628], ["C", "4c", 0.2444, 0.4421, 0.2569], ["P", "2b", 0, 0.5, 0.7258], ["N", "4c", 0.0749, 0.2155, 0.1236], ["N", "4c", 0.2323, 0.9222, 0.8772], ["H", "4c", 0.0346, 0.843, 0.308], ["H", "4c", 0.1045, 0.1449, 0.7493], ["H", "4c", 0.1177, 0.3599, 0.4377], ["H", "4c", 0.2046, 0.2943, 0.9549], ["H", "4c", 0.2488, 0.1333, 0.6103], ["S", "2a", 0, 0, 0.5577], ["F", "4c", 0.058, 0.6186, 0.8417], ["F", "4c", 0.0594, 0.6181, 0.6092], ["F", "4c", 0.1903, 0.4267, 0.7256]], "relaxed_in": "r²SCAN+rVV10", "starting_structure": "a measured one from the Crystallography Open Database"}, "ground_state": {"method": "r²SCAN+rVV10", "program": "dft", "energy_above_hull_meV_per_atom": 210, "magnetic_order": "none"}, "notes_on_the_results": {"notes": ["Every transition is moved up by 1.16 eV, which makes the least direct gap 4.04 eV, as in HSE06. The band gap in HSE06 is 4.02 eV, and without phonons nothing is absorbed between the two.", "The transition across r²SCAN+rVV10's least direct gap, at a point near k = (0.34, 0.03, 0.5), is weak: its Kane energy 2|p|²/m is 0.04 eV, as a mean over polarisations (0.12 along a, 0.00 along b and 0.00 along c). The first transition at that point whose mean Kane energy is 1 eV or more lies 2.04 eV higher.", "The polarisations' onsets lie close together: their spread, from where one reaches 1 per μm to where all do, is 0.03 eV.", "Up to 11 eV, the mean ε₂, smoothed by 0.1 eV, has 7 peaks, of which the lowest in energy and the most prominent are 1.3 at 4.5 eV, 4.0 at 6.2 eV, 2.9 at 6.7 eV and 2.2 at 7.5 eV.", "The onsets share the error of HSE06's gap. In our tests on crystals other than halides to which it gave 4 to 6 eV, HSE06 missed 14 measured band gaps by 0.4 eV on average, nearly always too narrow, and 28 edges of absorption by as much, either way."]}, "run_times": {"this_property": ["HSE06 single point with band energies (66 atoms, 3×3×3 k-mesh, bands at 9 k-points): 66 s on 32 vCPUs (AMD EPYC).", "r²SCAN+rVV10 single point with independent-particle optics (66 atoms, 36 k-points, 304 bands, k·p interpolation between the k-points): 78 s on 16 vCPUs (AMD EPYC).", "r²SCAN+rVV10 single point with independent-particle optics (66 atoms, 36 k-points, 1 k-point for the optics, 93 empty bands): 53 s on 16 vCPUs (AMD EPYC).", "Together these used 70 vCPU-minutes."]}}